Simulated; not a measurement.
{"formula": "BaInCr2O8", "space_group": "P-3", "property": "magnetic moments under pressure", "method": {"name": "r²SCAN+U (U = 1 eV on Cr), from cells of slightly less and more volume with the shape and atoms relaxed, at 0 K", "program": "dft", "known_error": "In our tests of r²SCAN on three strongly magnetic metals, the net moment's fall with pressure was within 12% of the measured one in two of them, but three times too small in YFe₂, and in 29 crystals whose d ln m/d ln V was 1 or more, another meta-GGA found no magnetic order in half, and typically differed by a factor of two in the rest."}, "notes": ["The remaining notes are on the crystal's structure and ground state.", "r²SCAN+U can choose the wrong magnetic order, or give one to a crystal that really has none."], "caution": "The crystal's structure or ground state is in some doubt; see the notes after the results.", "structure": {"cell": {"a": 5.291, "c": 7.578}, "sites": [["Ba", "1a", 0, 0, 0], ["In", "1b", 0, 0, 0.5], ["Cr", "2d", "1/3", "2/3", 0.2524], ["O", "2d", "1/3", "2/3", 0.037], ["O", "6g", 0.0699, 0.3371, 0.318]], "relaxed_in": "r²SCAN+U (U = 1 eV on Cr)", "starting_structure": "a calculated one from the Alexandria database"}, "values": {"log_moment_slope_with_log_volume": -0.08, "hydrostatic_bulk_modulus_GPa": 25.5}, "ground_state": {"method": "r²SCAN+U", "program": "dft", "energy_above_hull_meV_per_atom": 86, "magnetic_order": "ferromagnetic"}, "notes_on_the_results": {"notes": ["With 2% less and more volume (steps of 0.02 in ln V), and the shape and atoms relaxed, in the same magnetic order, the pressure changes by +0.56 and −0.46 GPa, which is a bulk modulus of 25.5 GPa. Each 1% of volume changes a by 0.50% and c by −0.01%.", "The integral of the spin density's size, which is 0.12 μB per atom, changes by +0.16% when squeezed and by −0.14% when stretched, so d ln m/d ln V is −0.08. The net moment doesn't change.", "The remaining notes are on the crystal's structure and ground state.", "In its magnetic order, a distortion strains the crystal by up to 0.9% and shifts atoms by up to 0.09 Å, which is averaged out in the structure that is given.", "The ground state's Fermi level lies about 0.3 eV above a gap of about 2.4 eV, with 1 electron between them for every 12 atoms.", "The crystal comes out as a metal with its U, which suits insulators: a U favours moments, and an order of charges or orbitals that would open a gap can be missed."]}, "run_times": {"this_property": ["r²SCAN+U relaxation in a fixed cell, 11 runs (12 atoms, 600 k-points, spin-polarised): from 69 s (1 step) to 4.0 min (6 steps) on 16 vCPUs (Intel Xeon), summing to 28 min."]}}